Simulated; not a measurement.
{"formula": "MgF2", "space_group": "Pbcn", "property": "point defect", "of": {"defect": "interstitial Mg"}, "method": {"name": "r²SCAN supercell at one k-point, searched from several starting structures in PBEsol, corrected for its size, and set against HSE06's band edges", "program": "VASP 6.6.1, with our DFT code for the band edges and the permittivity, and pydefect 0.10.1 for the correction", "known_error": "This sort of defect wasn't checked systematically, but donors' levels deeper than 0.1 eV were 0.4 eV from measured ones on average, and anion vacancies' 0.6 eV; formation energies were 0.5 eV off for Schottky and Frenkel pairs, nearly all in halides, and a like calculation of neutral oxygen vacancies was 0.8 eV off."}, "notes": ["Charges from +2 to 0 were calculated, in a supercell of 96 atoms whose images lie 10.7 Å apart. There, at one mean-value k-point, away from Γ, VASP relaxed nine defect structures with PBEsol, and then, with r²SCAN, the best at each charge that the defect held. A relaxation stops, often at its first step in the second functional, once it is predicted to gain under 4 meV more in the first or 8 meV in the second, and that gain is counted. One that runs out of steps may have up to 50 meV left. The size correction (after Kumagai and Oba) uses a static permittivity of 5.3 to 5.5 by axis.", "The remaining notes are on the crystal's structure and ground state.", "The gap of a halide in r²SCAN is typically 25 to 35% too narrow, by our tests."], "caution": "Some of these results are doubtful; see the notes after them.", "structure": {"cell": {"a": 4.582, "b": 5.554, "c": 5.045}, "sites": [["Mg", "4c", 0, 0.1565, 0.25], ["F", "8d", 0.2297, 0.1151, 0.5822]], "relaxed_in": "r²SCAN", "starting_structure": "a calculated one from the Materials Cloud three-dimensional crystals database, as copied in the data set Massive Atomic Diversity"}, "values": {"host_band_gap_eV": 9.66, "stable_charges": [2, 1], "further_charges_may_be_stable": true, "transition_levels": [{"charges": "+2/+1", "above_valence_band_eV": null, "below_conduction_band_eV": null}], "formation_energy_with_fermi_level_at_valence_band_top_eV": {"+2": -11.4, "+1": null}, "formation_energy_with_fermi_level_in_mid_gap_eV": -1.74, "growth_for_these_energies": {"favours_the_defect": "most", "chemical_potentials_from_elements_at_0_K_eV": {"Mg": 0.0}, "in_equilibrium_with": ["elemental Mg"]}, "opposite_growth": {"chemical_potentials_from_elements_at_0_K_eV": {"Mg": -9.3}, "in_equilibrium_with": ["F₂ gas at 1000 K and 1 bar"], "adds_to_formation_energy_eV": 9.3}, "unpaired_electrons": {"+2": 0, "+1": 1}}, "ground_state": {"method": "r²SCAN", "program": "our DFT code", "energy_above_hull_meV_per_atom": 7, "magnetic_order": "none"}, "notes_on_the_results": {"notes": ["Aligned by the mean electrostatic potential, HSE06's valence-band top lies 1.11 eV below r²SCAN's, and its conduction-band bottom 0.31 eV above r²SCAN's, whose gap is 8.25 eV with the supercell's settings. Unless it is said below, a deep level stays put while those edges move, so its depth changes by that edge's shift.", "It isn't known whether the defect can turn negative.", "At a charge of +2, it has 6 F at 1.92 to 1.95 Å. At a charge of +1 the defect has the localised electron. 31% of its orbital is on one Mg, with 16% on another Mg and 29% in all on three F nearby. The first Mg's 6 bonds to F, of 1.85 to 2.30 Å, lengthen by between 0.00 and 0.77 Å. The Mg moves 0.43 Å relative to those neighbours.", "The following capture's numbers are only for information, and aren't settled, since the energy of one of its two charges isn't. At a charge of +1 the defect can capture a hole from the valence-band top, which frees 7.22 eV. The atoms then move, by 4.8 amu^½ Å in mass-weighted distance, and give 2.89 eV to phonons, so the emission peaks at 4.32 eV. Of that relaxation, 0.61 eV is the correction for the cell's size, mostly for the ions' polarisation beyond it. The motion and its forces are only those within the cell. By the forces that set off that motion, the phonons' mean energy is 47 meV, and so the Huang–Rhys factor is 61. That makes the band 0.87 eV wide at half its height in the cold, and 1.02 eV at 300 K. The two states' parabolas cross 1.6 eV up, which is the classical barrier to capture without light. Any error in HSE06's gap passes into these energies.", "These further numbers aren't settled. A state at a charge of 0 isn't counted, since this method can't put a further, loosely held electron on the same footing as the trapped first one. If it is counted, then by r²SCAN's own states, at +2, +1 and 0, without the trapped one, (+1/0) lies 0.26 eV below the conduction-band bottom. A carrier in a wide orbital is counted from its band edge there, and moves with it from r²SCAN to HSE06. The energy of so spread an electron depends on the cell. At its one k-point, the perfect crystal's lowest empty level lies 0.39 eV above the conduction-band bottom.", "At a charge of +1 the electron is loosely trapped. In our tests such ones came out up to 1.1 eV deeper than in HSE06, so that charge's energy and levels aren't settled. Whether a charge more negative than +1 is stable isn't known, since that turns on an energy that this method can't give.", "These numbers aren't settled, and are only for information. With the Fermi level at the valence-band top, the formation energy came out at −4.18 eV at a charge of +1 and 5.23 eV or less at 0. A bound isn't a run's energy, but that of the next charge with a weakly bound carrier added. A localised carrier's energy is from an orbital of the distorted cell without it, and moves with its band edge from r²SCAN to HSE06. Counted from the valence-band top, the runs put the level (+2/+1) at 7.22 eV.", "F₂ is taken as no richer than at 1000 K and 1 bar, and all else is at 0 K. With the Fermi level less than 5.70 eV above the valence-band top its energy is below zero, so it would form until it had pushed the Fermi level back.", "The size correction reaches 1.7 eV, so the energy at a charge of +2 is less sure. Only the nearest neighbours are listed, so longer bonds may be left out. HSE06 often makes so wide a gap too narrow, by a few tenths of an eV or, in the widest, by over 2 eV, so levels may lie further from one edge or both than is given, and one just inside the true gap may be missed. The edges' error also passes into the formation energies of charged states, and of those with a shallow or localised carrier.", "The remaining notes are on the crystal's structure and ground state.", "The crystal lies 7 meV per atom above another structure of this formula, one from the Materials Project in space group P4_2/mnm."]}, "run_times": {"this_property": ["Our DFT code, r²SCAN single point (12 atoms, 72 k-points): 3 s on 4 vCPUs (AMD EPYC 9R05).", "Our DFT code, HSE06 single point with band energies (12 atoms, 54 k-points, bands at 1 k-point): 17 s on 16 vCPUs (AMD EPYC).", "Our DFT code, r²SCAN single point with band energies (12 atoms, 192 k-points, bands at 4 k-points): 9 s on 4 vCPUs (AMD EPYC).", "Our DFT code, r²SCAN DFPT Γ-point phonons, permittivity and Born charges with their ground state (12 atoms, 72 k-points, further k-points of its own for the field's response): 13 s on 16 vCPUs (AMD EPYC).", "pydefect, finite-size charge corrections, 16 runs: 3 to 5 s each on 4 vCPUs (AMD EPYC), summing to 52 s.", "Its runs, timed or not, include those on the perfect crystal, and any on an element, but not those behind its hull of competing phases."]}}